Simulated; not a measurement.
{"formula": "Sc2TeS2", "space_group": "Immm", "property": "spin–orbit splittings at the band edges", "method": {"name": "r²SCAN with spin–orbit coupling", "program": "dft", "known_error": "In our tests on 11 semiconductors with no atom heavier than tellurium, r²SCAN's split-off energies were typically 5% under the measured ones (in Carrier and Wei, arXiv:cond-mat/0403409), while its gaps are usually too narrow, and its spin splittings have had only one test against measurement (Sakano et al., arXiv:1205.3005)."}, "notes": ["The bands, and so the gap, were made self-consistent with spin–orbit coupling, with no atom moved.", "The crystal has an inversion, which with time reversal keeps every level twofold, so no band's spins are split.", "Coordinates of k are in the reciprocal axes of the conventional cell.", "The remaining notes are on the crystal's structure and ground state.", "Without spin–orbit coupling, a narrow gap in r²SCAN+rVV10 of a compound of Sb, Te, Hg or Tl can be too wide as well as too narrow."], "caution": "Some of these results are doubtful; see the notes after them.", "structure": {"cell": {"a": 3.899, "b": 5.079, "c": 12.535}, "sites": [["Sc", "4i", 0, 0, 0.1706], ["Te", "2b", 0, 0.5, 0.5], ["S", "4j", 0.5, 0, 0.3044]], "relaxed_in": "r²SCAN+rVV10", "starting_structure": "a calculated one, made by putting other elements into a structure from the Materials Project or the Crystallography Open Database and relaxing it with the learned potential PET-OMat"}, "values": {"r²SCAN_gap_without_the_coupling_eV": 1.05, "r²SCAN_gap_with_the_coupling_eV": 0.98, "valence_top_at": "Γ", "conduction_bottom_at": "near k = (0.28, 0, 0.99)", "valence_spin_splitting_meV": 0, "valence_spin_splitting_coefficient_α_eV_Å": 0, "conduction_spin_splitting_meV": 0, "conduction_spin_splitting_coefficient_α_eV_Å": 0}, "ground_state": {"method": "r²SCAN+rVV10", "program": "dft", "energy_above_hull_meV_per_atom": 25, "magnetic_order": "none"}, "notes_on_the_results": {"notes": ["Without the coupling, the valence edge at Γ has three levels within 507 meV. With it, the second pair of levels there lies 438 meV lower than the first, and the third 825 meV lower. The closest fit to one threefold level has a split-off energy of 488 meV. That doesn't count as a value, since levels so far apart may be unrelated, and fit by chance.", "Without the coupling, the conduction edge isn't a threefold level that lies clear of the other bands, so it gets no split-off energy."]}, "run_times": {"this_property": ["r²SCAN single point, 2 runs (5 atoms): 5 s (72 k-points) and 5 s (320 k-points) on 4 vCPUs (Intel Xeon).", "r²SCAN single point with band energies, 3 runs (5 atoms, 72 k-points): from 5 s (bands at 12 k-points) to 13 s (bands at 109 k-points) on 4 vCPUs (Intel Xeon), summing to 23 s.", "r²SCAN+SOC single point with band energies (5 atoms, 72 k-points, with a search for the band edges): 25 s on 16 vCPUs (AMD EPYC).", "Together these used 8.9 vCPU-minutes."]}}